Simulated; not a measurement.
{"formula": "Zr3Zn3Al", "space_group": "Imm2", "property": "electric field gradients and quadrupole couplings", "method": {"name": "r²SCAN", "program": "dft", "known_error": "These runs use the DFT code's usual PAW data, as the ground state did."}, "notes": ["The gradients are for atoms at rest. Vzz is the tensor's principal value of largest size. A coupling is the size of eQVzz/h, for the isotope's tabulated quadrupole moment Q (Stone, IAEA, INDC(NDS)-0833, 2021). A site's number counts its element's sites in the structure's order.", "The gradients are those of the magnetic state, whose order, uneven filling of the orbitals or slight distortion can give a site a gradient or an asymmetry that the structure's symmetry forbids. Where it makes a site's atoms differ, the largest is given. An NQR line leaves out the hyperfine field of that order, which would split it."], "caution": "The crystal's structure or ground state is in some doubt; see the notes after the results.", "values": {"sites": {"Zr1": {"Vzz_1e21_V_per_m2": -7.7, "asymmetry": 0.35, "isotope": "91Zr", "quadrupole_coupling_size_MHz": 32.8, "highest_NQR_line_MHz": 9.61}, "Zr2": {"Vzz_1e21_V_per_m2": -4.74, "asymmetry": 0.52, "isotope": "91Zr", "quadrupole_coupling_size_MHz": 20.2, "highest_NQR_line_MHz": 5.77}, "Zr3": {"Vzz_1e21_V_per_m2": -11.3, "asymmetry": 0.2, "isotope": "91Zr", "quadrupole_coupling_size_MHz": 47.9, "highest_NQR_line_MHz": 14.3}, "Zn1": {"Vzz_1e21_V_per_m2": 6.51, "asymmetry": 0.01, "isotope": "67Zn", "quadrupole_coupling_size_MHz": 19.2, "highest_NQR_line_MHz": 5.76}, "Zn2": {"Vzz_1e21_V_per_m2": 5.66, "asymmetry": 0.0, "isotope": "67Zn", "quadrupole_coupling_size_MHz": 16.7, "highest_NQR_line_MHz": 5.01}, "Zn3": {"Vzz_1e21_V_per_m2": 4.56, "asymmetry": 0.2, "isotope": "67Zn", "quadrupole_coupling_size_MHz": 13.4, "highest_NQR_line_MHz": 4.0}, "Al": {"Vzz_1e21_V_per_m2": 2.22, "asymmetry": 0.19, "Vzz_axis": "along a", "isotope": "27Al", "quadrupole_coupling_size_MHz": 7.85, "highest_NQR_line_MHz": 2.34}}}, "structure": {"cell": {"a": 3.294, "b": 4.213, "c": 18.446}, "sites": [["Zr", "2a", 0, 0, 0], ["Zr", "2a", 0, 0, 0.3994], ["Zr", "2b", 0, 0.5, 0.1969], ["Zn", "2a", 0, 0, 0.558], ["Zn", "2a", 0, 0, 0.8399], ["Zn", "2b", 0, 0.5, 0.6307], ["Al", "2b", 0, 0.5, 0.7655]], "relaxed_in": "r²SCAN", "starting_structure": "a calculated one from the Alexandria database"}, "ground_state": {"method": "r²SCAN", "program": "dft", "energy_above_hull_meV_per_atom": 56, "magnetic_order": "ferromagnetic", "kind_of_order_is_decided_in_this_method": false}, "notes_on_the_results": {"notes": ["By Löwdin's projections in the DFT code, Al's p orbital along the axis of Vzz holds 0.85 electrons, and the two across it 1.04 each on average. These counts move charge from anions to cations, so they compare only between sites with like neighbours, and to about 0.03 electron. In our tests an imbalance of under 0.2 electron followed the gradient poorly.", "At Zr1, Zr2, Zr3, Zn1, Zn2 and Zn3, a coarser mesh of k-points may change the gradient by up to a quarter, or by 0.04 × 10²¹ V/m² where it is small.", "The remaining notes are on the crystal's structure and ground state.", "The magnetic order is undecided, since the lowest states are too close to rank with confidence. DFT often gives a metal weak moments that the real one lacks, so this one's may not be real."]}, "run_times": {"this_property": ["r²SCAN single point with electric field gradients (7 atoms, 3,125 k-points, spin-polarised): 5.6 min on 16 vCPUs (Intel Xeon).", "r²SCAN single point with electric field gradients on a coarser k-mesh as a check (7 atoms, 1,620 k-points, spin-polarised): 4.0 min on 4 vCPUs (Intel Xeon).", "r²SCAN single point, 2 runs (7 atoms, 720 k-points, spin-polarised): 50 to 87 s each on 16 vCPUs (AMD EPYC).", "Together these used 2.4 vCPU-hours."]}}